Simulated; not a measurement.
{"formula": "PuPd2GeSi", "space_group": "I4mm", "property": "relaxed structure and formation energy", "method": {"name": "r²SCAN", "program": "dft", "known_error": "On compounds of Pa to Cm in our tests, with or without rVV10, it missed over 50 measured formation enthalpies by 0.07 to 0.08 eV per atom and 147 volumes by 2.2% on average."}, "notes": ["A learned potential took the relaxation's first steps, and DFT finished it. No distortion of lower symmetry was looked for, except any that an order of spins or orbitals brings, so the crystal may be unstable against one.", "The values with spin–orbit coupling rest on a further run, with no atom moved and the spins started along c. All the others leave it out. With Pa to Cm we haven't tested the coupling's effect on the formation energy against measurement, and it can differ much between functionals and between programs.", "The hull is built from a list of measured and predicted phases of these elements, in the same method. Most of those were relaxed by a learned potential and then loosely by DFT, which in a few left the potential's cell as it was.", "In our tests the cohesive energies of 22 transition metals missed by 0.4 eV per atom on average, and a compound carries its elements' errors in proportion.", "In our tests the cohesive energies of Th to Cm missed by up to 1 eV per atom.", "The density takes Pu's mass number as 244.", "The states at the Fermi level are averaged over about 0.1 eV.", "Our list of phases has no other structure of this formula, so none was compared.", "A partly filled 5f shell has several states in r²SCAN, and a calculation can end in one that is up to 0.1 eV per atom above the lowest, with another gap and another ranking of the magnetic orders. In our tests, r²SCAN's volumes for metals with moments on plutonium ran from 6% too small to 10% too large.", "The moments on plutonium are the spins alone, without the orbital moment, which opposes the spin and is usually as large or larger. The real moments on plutonium, and their order, may be quite different, and in many such metals they vanish. With five 5f electrons plutonium's real moment is about 1 μB at most, and with six it is zero, so a larger spin here doesn't mean a larger real moment.", "Plutonium has no stable isotope, so this crystal is radioactive.", "DFT can miss strong correlation in the 5f bands of plutonium, so the real states at the Fermi level may be quite different.", "r²SCAN can give a metal moments that are too large, or that the real one lacks, and can choose the wrong order."], "caution": "Some of these results are doubtful; see the notes after them.", "structure": {"cell": {"a": 4.201, "c": 10.155}, "sites": [["Pu", "2a", 0, 0, 0], ["Pd", "4b", 0, 0.5, 0.2445], ["Ge", "2a", 0, 0, 0.3866], ["Si", "2a", 0, 0, 0.6218]], "relaxed_in": "r²SCAN", "before_relaxation": {"source": "a guess, made by putting other elements into another crystal's structure, and relaxing or resizing it with learned potentials", "space_group": "I4mm", "cell": {"a": 4.155, "c": 10.41}, "sites": [["Pu", "2a", 0, 0, 0], ["Pd", "4b", 0, 0.5, 0.2424], ["Ge", "2a", 0, 0, 0.3864], ["Si", "2a", 0, 0, 0.6192]]}}, "values": {"formation_energy_eV_per_atom": -0.774, "energy_above_hull_meV_per_atom": 0, "cohesive_energy_eV_per_atom": 4.77, "band_gap_eV": 0.0, "states_at_fermi_level_per_eV_per_atom": 0.85, "unenhanced_sommerfeld_coefficient_mJ_per_K2_per_mol_of_atoms": 1.99, "density_g_per_cm3": 10.33, "volume_Å3_per_atom": 17.92, "magnetic_order": "antiferromagnetic", "kind_of_order_is_decided_in_this_method": true, "net_moment_μB_per_formula_unit": 0.0, "formation_energy_with_spin_orbit_eV_per_atom": -0.764, "band_gap_with_spin_orbit_eV": 0.0, "states_at_fermi_level_with_spin_orbit_per_eV_per_atom": 0.85, "dimensions_of_bonding": 3, "is_polar": true, "nearest_neighbours_Å": {"Ge–Si": 2.39, "Pd–Si": 2.44, "Pu–Ge": 3.19}, "neighbours": {"Pu": "4 Ge at 3.19 Å, 4 Si at 3.22 Å and 8 Pd (4 at 3.25 and 4 at 3.34 Å) [1 more Si at 3.84 Å]", "Pd": "2 Si at 2.44 Å, 2 Ge at 2.55 Å, 4 Pd at 2.97 Å and 4 Pu (2 at 3.25 and 2 at 3.34 Å)", "Ge": "1 Si at 2.39 Å, 4 Pd at 2.55 Å and 4 Pu at 3.19 Å", "Si": "1 Ge at 2.39 Å, 4 Pd at 2.44 Å and 4 Pu at 3.22 Å [1 more Pu at 3.84 Å]"}, "lowest_mixture_of_other_formulas": [{"formula": "PuPd2Si2", "space_group": "I4/mmm", "share_of_atoms": 0.455, "formation_energy_eV_per_atom": -0.836, "structure_is_from": "the Materials Project"}, {"formula": "Pu2Pd2Ge3", "space_group": "Cmcm", "share_of_atoms": 0.382, "formation_energy_eV_per_atom": -0.74, "structure_is_from": "Alexandria"}, {"formula": "Pd6Ge2Si", "space_group": "P-62m", "share_of_atoms": 0.164, "formation_energy_eV_per_atom": -0.595, "structure_is_from": "OQMD"}], "energy_above_that_mixture_meV_per_atom": -14}, "notes_on_the_results": {"notes": ["The formation energy is relative to distorted δ-Pu (not its usual form, antiferromagnetic in r²SCAN, unlike the real metal), fcc Pd (ferromagnetic in r²SCAN, unlike the real metal; the moments lower that metal by about 10 meV per Pd atom), diamond Ge and diamond Si.", "The relaxed crystal is itself among the listed phases, one built by analogy with a form of CePd₂GeSi.", "In its magnetic order, a distortion strains the crystal by up to 0.4% and shifts atoms by up to 0.03 Å, which is averaged out in the structure that is given."]}, "run_times": {"relaxation_and_ground_state": ["The learned potential PET-OMat, first guess at the structure, which DFT may not use (5 atoms): 11 s on 4 vCPUs (Intel Xeon).", "r²SCAN single point, 8 runs (spin-polarised): from 29 s (5 atoms, 128 k-points) to 2.2 min (10 atoms, 216 k-points, light settings) on 4 vCPUs (Intel Xeon), summing to 7.5 min.", "r²SCAN single point, 4 runs (10 atoms, spin-polarised): from 35 s (256 k-points, light settings) to 11 min (480 k-points) on 16 vCPUs (Intel Xeon), summing to 17 min.", "r²SCAN relaxation, 3 runs (spin-polarised): from 87 s (5 atoms, 512 k-points, 6 steps) to 5.0 min (10 atoms, 240 k-points, 6 steps) on 16 vCPUs (Intel Xeon), summing to 11 min.", "r²SCAN single point with band energies (10 atoms, 480 k-points, bands at 314 k-points, spin-polarised): 3.0 min on 16 vCPUs (Intel Xeon).", "r²SCAN single point with density of states (10 atoms, 135 k-points, 1,080-point k-mesh for the density of states, spin-polarised): 3.7 min on 16 vCPUs (Intel Xeon).", "r²SCAN+SOC single point with density of states (10 atoms, 135 k-points, 1,080-point k-mesh for the density of states): 10 min on 16 vCPUs (Intel Xeon).", "Together these used 13 vCPU-hours."]}}